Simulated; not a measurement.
{"formula": "BiSbTe3", "space_group": "P2/m", "property": "a dopant's or impurity's charge states, levels and formation energy", "of": {"defect": "Sr on Sb's site"}, "series": ["Guests on Sb's site in BiSbTe3 (P2/m)", "Sr on Sb's site in different crystals"], "results": {"r²SCAN+rVV10": {"method": {"name": "r²SCAN+rVV10 supercell at one k-point, searched from several starting structures in PBEsol, corrected for its size, and set against HSE06's band edges, with the energies of the states that are stable or nearly so from a larger supercell of 100 atoms at four k-points", "program": "VASP 6.6.1 for the supercells and the alignment of the band edges, and our DFT code for the host's permittivities, gap in HSE06 and competing phases, with our own scripts for the search, the relaxations and the size correction", "known_error": "As it's run here, 23 levels of single acceptors were 0.20 eV from measured ones on average, or 48% of their mean depth, and mostly too deep. It gave no value for 1 more, which may be the harder ones. For impurities of all sorts it missed our pass mark in Ge, since it lacked over a fifth of the levels and it often mistook the change from one guest to another: 29 levels were 24% of the gap off on average, and mostly too high. The tests of the method as it's run here weren't blind: the calculation, and our rules for which values count, were refined after results on those cases had been seen, though nothing was fitted to them. With earlier builds and no larger supercell, a blind test missed our pass mark on 15 acceptors, whose depths were 0.20 eV from measured ones on average (75% of the mean depth), and mostly too large. Formation energies were checked only for 8 interstitial 3d metals in Si, and were 0.43 eV (16%) from measured ones on average, and mostly too low.", "formation_energies": "They are VASP's, all lowered by 0.03 eV, which is our DFT code's difference from it on single points at a charge of −1, each with its own elements. That is because VASP's PAW files here are lighter."}, "values": {"host_band_gap_in_HSE06_eV": 0.6, "stable_charges": [0, -1], "transition_levels": [{"charges": "0/-1", "rests_on": "a hydrogen-like model with r²SCAN's band mass", "above_valence_band_eV": 0.0, "below_conduction_band_eV": 0.6, "kind": "shallow acceptor"}], "formation_energy_with_fermi_level_at_valence_band_top_eV": {"0": 0.73, "-1": 0.73}, "formation_energy_with_fermi_level_in_mid_gap_eV": 0.43, "growth_for_these_energies": {"favours_the_defect": "most", "chemical_potentials_from_elements_at_0_K_eV": {"Sr": -4.04, "Sb": -0.33}, "in_equilibrium_with": ["elemental Te", "solid Sb₂Te₃ from the Materials Project", "solid SrTe from the Materials Project"]}}, "bader_charges": {"method": "Bader's partition of r²SCAN+rVV10's density in our DFT code, on VASP's structures and spins, in units of e. They are usually much smaller than formal charges.", "by_the_cell's_charge": {"−1": {"guest": 1.42, "atom_that_it_replaces": 0.6, "nearest_neighbours": [{"element": "Te", "count": 6, "mean_charge": -0.67, "in_the_perfect_crystal": -0.48}]}}}, "second_code": {"method": "Our DFT code repeated the stable states in r²SCAN+rVV10 as single points on VASP's structures and spins, with its own PAW files and its own energies of the elements. It then searched each for a lower electronic state, with the spin free and the atoms held. The structures, the band edges, any change in a larger supercell and any hydrogen-like estimate are taken from the first calculation, so those aren't checked.", "formation_energy_from_the_elements_in_mid_gap": {"VASP_eV": -3.26, "dft_eV": -3.28, "difference_as_percent": -0.7}, "search_by_charge": {"−1": "It found no state more than 0.05 eV lower."}}}, "HSE06": {"method": {"name": "HSE06 supercell at one k-point, with the atoms relaxed from where r²SCAN+rVV10 left them after a search in PBEsol, and corrected for its size, with r²SCAN+rVV10's changes of energy in a larger supercell of 100 atoms at four k-points", "program": "Our DFT code, after the semilocal runs in VASP 6.6.1, with our own scripts for the search, the relaxations and the size correction", "known_error": "As it's run here, 22 levels of single acceptors were 0.12 eV from measured ones on average, or 29% of their mean depth. It gave no value for 2 more, which may be the harder ones. For impurities of all sorts it missed our pass mark in Ge, since it lacked over a fifth of the levels and it often mistook the change from one guest to another: 30 levels were 24% of the gap off on average, and mostly too high. The tests of the method as it's run here weren't blind: the calculation, and our rules for which values count, were refined after results on those cases had been seen, though nothing was fitted to them."}, "values": {"host_band_gap_eV": 0.63, "stable_charges": [0, -1], "transition_levels": [{"charges": "0/-1", "rests_on": "a hydrogen-like model with r²SCAN's band mass", "above_valence_band_eV": 0.0, "below_conduction_band_eV": 0.63, "kind": "shallow acceptor"}]}}, "DD-RSH-CAM": {"method": {"name": "DD-RSH-CAM supercell at one k-point, with the atoms relaxed from where r²SCAN+rVV10 left them after a search in PBEsol, and corrected for its size, with r²SCAN+rVV10's changes of energy in a larger supercell of 100 atoms at four k-points", "program": "Our DFT code, after the semilocal runs in VASP 6.6.1, with our own scripts for the search, the relaxations and the size correction", "known_error": "As it's run here, 20 levels of single acceptors were 0.53 eV from measured ones on average, or 122% of their mean depth, and mostly too deep. We count that as a miss. It gave no value for 4 more, which may be the harder ones. For impurities of all sorts it missed our pass mark in Ge, since it lacked over a fifth of the levels and it often mistook the change from one guest to another: 30 levels were 23% of the gap off on average, and mostly too high. The tests of the method as it's run here weren't blind: the calculation, and our rules for which values count, were refined after results on those cases had been seen, though nothing was fitted to them."}, "values": {"host_band_gap_eV": 0.47, "stable_charges": [0, -1], "transition_levels": [{"charges": "0/-1", "rests_on": "a hydrogen-like model with r²SCAN's band mass", "above_valence_band_eV": 0.0, "below_conduction_band_eV": 0.47, "kind": "shallow acceptor"}]}}}, "agreement": "The functionals r²SCAN+rVV10, HSE06 and DD-RSH-CAM agree that this defect can turn negative (an acceptor level), and that it is stable at a charge of 0 and −1. A level counts here however deep it is, and needn't dope the crystal. The one level that can be compared is (0/−1): r²SCAN+rVV10, HSE06 and DD-RSH-CAM make it shallow by the same hydrogen-like model, and differ by under 1% of the gap. These results aren't independent: the hybrids start from r²SCAN+rVV10's structures and spins, or from each other's, and try no other charge, and r²SCAN+rVV10 takes HSE06's band edges.", "formation_energy_from_the_elements_in_mid_gap": {"about": "The guest comes from its element at 0 K, and any atom that it replaces returns to its own, so no compound limits their chemical potentials. The Fermi level is in the middle of HSE06's gap, and each method has its own lowest charge there. The elements have r²SCAN's structures and magnetic orders in each method, but for weak moments and moves worth under 0.05 eV, and any change that r²SCAN found in a larger supercell is added in each. Unless it's noted otherwise, the r²SCAN and rev-vdW-DF2 values are VASP's, shifted by our DFT code's difference from it on single points in r²SCAN. The HSE06 value comes from the same code and supercells as its levels, with no dispersion forces. The rev-vdW-DF2 value comes from single points in VASP on r²SCAN's structures and spins, at each charge within 0.5 eV of the lowest in r²SCAN. HSE06's and rev-vdW-DF2's formation energies haven't been checked against measurements.", "r²SCAN+rVV10": {"program": "VASP, shifted towards our DFT code", "charge": -1, "energy_eV": -3.28}, "HSE06": {"program": "our DFT code", "charge": -1, "energy_eV": -3.21, "by_charge_with_fermi_level_at_valence_band_top_eV": {"−1": -2.89}}, "rev-vdW-DF2": {"program": "VASP, shifted towards our DFT code", "charge": -1, "energy_eV": -2.82}, "agreement": {"on_the_sign": "they agree", "spread_eV": 0.46, "spread_as_percent_of_the_mean_size": 15}}, "explaining_quantities": {"about": "These are for the first supercell, and the charges that came out stable, except those whose energy is only an estimate. Each functional relaxes from the last one's structure, and stops once it's predicted to gain under 8 meV more (16 in r²SCAN, after its first step), so distances may be a few hundredths of an Å off its own minimum, or still the last one's. One k-point can split bonds that should be equal, by as much as 6% for a soft centre in a narrow gap, and so a splitting of that size doesn't show a real distortion. A guest's move off its site may be false too. Orbitals are Kohn–Sham ones at the supercell's one k-point, which misses the band edges, and count from that functional's own valence-band top with no correction for the cell's charge, so they aren't transition levels. The nearest atoms needn't all be bonded.", "host_band_edges_on_r²SCAN+rVV10's_structure_with_the_mean_potentials_aligned": {"r²SCAN+rVV10": {"valence_band_top_eV": 0.0, "conduction_band_bottom_eV": 0.44}, "HSE06": {"valence_band_top_eV": -0.16, "conduction_band_bottom_eV": 0.44}}, "host_static_permittivity_in_r²SCAN_principal_values": [27.1, 157.0, 159.9], "r²SCAN+rVV10": {"moments_and_shares": "within VASP's atomic spheres", "nearest_atoms_of_the_replaced_atom_Å": {"Te": [2.98, 3.01, 3.02, 3.19, 3.2, 3.22]}, "by_charge": {"-1": {"nearest_atoms_Å": {"Te": [3.22, 3.23, 3.25, 3.25, 3.26, 3.28]}, "guest_off_its_site_Å": 0.03, "largest_move_of_a_host_atom_Å": 0.25, "the_cell's_moment_μB": 0, "highest_filled_orbital": {"eV": -0.21, "percent_on_the_guest": 1}, "lowest_empty_orbital": {"eV": 0.72, "percent_on_the_guest": 0}}}}, "HSE06": {"moments_and_shares": "Hirshfeld's and Voronoi's, in our DFT code", "nearest_atoms_of_the_replaced_atom_Å": {"Te": [2.96, 2.99, 3.0, 3.18, 3.2, 3.21]}, "by_charge": {"-1": {"nearest_atoms_Å": {"Te": [3.25, 3.25, 3.27, 3.27, 3.28, 3.3]}, "guest_off_its_site_Å": 0.03, "largest_move_of_a_host_atom_Å": 0.3, "the_cell's_moment_μB": 0, "highest_filled_orbital": {"eV": -0.2, "percent_on_the_guest": 1}, "lowest_empty_orbital": {"eV": 0.99, "percent_on_the_guest": 0}}}}, "DD-RSH-CAM": {"moments_and_shares": "Hirshfeld's and Voronoi's, in our DFT code", "nearest_atoms_of_the_replaced_atom_Å": {"Te": [2.97, 3.0, 3.01, 3.19, 3.2, 3.22]}, "by_charge": {"-1": {"nearest_atoms_Å": {"Te": [3.24, 3.25, 3.27, 3.27, 3.28, 3.3]}, "guest_off_its_site_Å": 0.02, "largest_move_of_a_host_atom_Å": 0.28, "the_cell's_moment_μB": 0, "highest_filled_orbital": {"eV": -0.22, "percent_on_the_guest": 1}, "lowest_empty_orbital": {"eV": 0.81, "percent_on_the_guest": 0}}}}}, "structure": {"host": {"relaxed_in": "r²SCAN+rVV10", "relaxed_by": "our DFT code", "cell": {"a": 7.526, "b": 4.339, "c": 10.692, "beta": 103.61}, "sites": [["Bi", "2m", 0.3967, 0, 0.1951], ["Sb", "2n", 0.1013, 0.5, 0.8084], ["Te", "1a", 0, 0, 0], ["Te", "1e", 0.5, 0.5, 0], ["Te", "2m", 0.2064, 0, 0.646], ["Te", "2n", 0.2771, 0.5, 0.3604]], "starting_structure": "an ordered model of a disordered alloy, made by putting other elements into a structure from the Materials Project or the Crystallography Open Database and relaxing it with the learned potential PET-OMat"}, "defect_in_r²SCAN+rVV10": {"supercell_vectors_Å": [[-7.526, 8.678, 0.004], [5.016, 4.339, 10.388], [2.51, 8.678, -10.393]], "the_16_nearest_atoms_from_the_guest_by_charge_Å": {"-1": [["Te", 1.25, -2.35, -1.81], ["Te", 1.26, 2.39, -1.77], ["Te", -1.26, 2.22, 2.01], ["Te", -2.66, -0.02, -1.86], ["Te", -1.3, -2.21, 2.01], ["Te", 2.6, 0.03, 2.0], ["Bi", -3.76, 2.13, -0.09], ["Sb", 0.03, -4.34, -0.07], ["Bi", -3.77, -2.16, -0.08], ["Sb", 0.04, 4.35, -0.03], ["Bi", 3.76, 2.19, -0.08], ["Bi", 3.76, -2.22, -0.11], ["Sb", -2.48, 0.01, 3.95], ["Bi", 1.26, -2.14, 3.98], ["Bi", 1.25, 2.19, 4.0], ["Te", 2.47, 0.02, -4.63]]}}}, "notes": {"on all the methods": ["Charges from +1 to −1 were calculated, in a supercell of 50 atoms whose images lie 11.5 Å apart. There, at one mean-value k-point, away from Γ, VASP relaxed 24 defect structures with PBEsol, and then, with r²SCAN+rVV10, the best at each charge that the defect held. A relaxation stops, often at its first step in the second functional, once it is predicted to gain under 4 meV more in the first or 8 meV in the second (16 after its first step), and that gain is counted. One that runs out of steps may have up to 50 meV left. The size correction (after Kumagai and Oba) uses a static permittivity of 27 to 160 by axis. Across a direct gap of only 0.47 eV that permittivity may be too large, and so the correction too small. It may also be unconverged. Of the structures in PBEsol, 4 began from random distortions, at a charge of −1. Where PBEsol left other forms near the best there, the lowest few were relaxed in r²SCAN+rVV10 too. That stage found no clearly lower state that is counted.", "Only the nearest neighbours are listed, so longer bonds may be left out.", "Every value leaves out spin–orbit coupling, which in r²SCAN+rVV10 narrows the host's gap by 0.35 eV (78%).", "The host was relaxed with its symmetry kept. On a coarser k-mesh that both codes took, VASP's gap with the supercell's PAW files differs from our DFT code's in HSE06 by −0.069 eV (−11.4%), and in DD-RSH-CAM by −0.055 eV (−11.9%). The conduction-band bottom is set by our DFT code's gap, so depths below it from VASP's cells would change by as much against VASP's own.", "DD-RSH-CAM's share of exact exchange comes from the electronic permittivity in r²SCAN, and wasn't made self-consistent. Fitted to the screening in the random-phase approximation on r²SCAN's bands, its inverse range is 1.17 Å⁻¹.", "Spin–orbit coupling closes the host's gap in r²SCAN, or nearly does, and may invert its bands, so that gap's change may understate how far the edges move.", "The search can still miss a lower structure. In 91 settled defects of a random sample, twelve further random starting structures at each charge that they held lowered the least energy at some Fermi level by over 0.1 eV in 11, in r²SCAN's first supercell. The median of those falls was 0.4 eV (17% of the gap), and the largest 1.9 eV. Counting unstable charges too, 27 of 424 states fell by over 0.1 eV. This record's values include no such further random structures.", "To scale any error here, 0.1 eV is 17% of this crystal's gap in HSE06. The tests and other runs of ours that the methods' notes cite mostly used earlier builds of the programs."], "on r²SCAN+rVV10": ["Aligned by the mean electrostatic potential, HSE06's valence-band top lies 0.16 eV below r²SCAN+rVV10's, and its conduction-band bottom 0.01 eV above r²SCAN+rVV10's, whose gap is 0.44 eV with the supercell's settings. Unless it is said below, a deep level stays put while those edges move, so its depth changes by that edge's shift.", "With r²SCAN+rVV10, VASP also relaxed the states that are stable or nearly so in a larger supercell, of 100 atoms whose images lie 15.1 Å apart, and corrected them likewise. That changed their energies by +0.08 eV at −1. In that cell they and the perfect crystal were last relaxed with four k-points in place of one, which by itself changed their energies by up to 0.03 eV. The results include those changes, while the structures are the first cell's. Any other charge takes the change of the nearest one that was repeated. Counting from the valence-band top, the first cell alone gave (0/−1) shallow, under 0.01 eV from the valence-band top by a hydrogen-like model.", "The level (0/−1) is shallow: no deeper state of its hole was found by a search that began in PBEsol, and a hydrogen-like model with a calculated band mass of 0.17 free-electron masses binds it by under 0.01 eV.", "At a charge of −1, it has 6 Te at 3.22 to 3.28 Å, where Sb had 6 Te at 2.99 to 3.21 Å.", "These energies put the crystal 2 meV per atom above its competing phases of other formulas, which is within the functional's error, so it is taken as level with them, which narrows the chemical potentials' range or fixes them.", "With the Fermi level at the valence-band top, the formation energy is 1.91 eV at a charge of +1. By these runs that charge is never stable, and in a larger cell the defect may not keep it.", "The chemical potentials rest on energies at 0 K in r²SCAN+rVV10, by our DFT code, of the elements, the host and any competing phases, each relaxed within its symmetry and searched for lower magnetic states in small cells. Those phases were picked from lists of known and predicted crystals by earlier calculations and learned potentials' estimates, so one may have been missed. Unmeasured cells that seem to be only the host with a little of the guest weren't counted."], "on HSE06": ["Our DFT code then relaxed the perfect cell and three of the defect's structures in HSE06, on the same lattice but without dispersion forces. The perfect cell's atoms moved by up to 0.05 Å, which gained 0.05 eV, and the defect's structures were given the same moves beforehand. The valence-band top and the gap of 0.63 eV are HSE06's by our DFT code for the crystal's own cell, whose atoms were relaxed likewise, but on a k-mesh and with its symmetry kept. That widened the gap by 0.03 eV.", "At each structure's end our DFT code searched for a lower electronic state, with the net spin free. The atoms were held in that search, so it can miss a state that is lower only once they have moved. For the states that count it found none more than 0.03 eV lower.", "With r²SCAN+rVV10, VASP also relaxed the states that are stable or nearly so in a larger supercell, of 100 atoms whose images lie 15.1 Å apart, and corrected them likewise. That changed their energies by +0.08 eV at −1. In that cell they and the perfect crystal were last relaxed with four k-points in place of one, which by itself changed their energies by up to 0.03 eV. HSE06 wasn't run in that cell, and its energies at those charges are given the same changes. Any other charge takes the change of the nearest one that was repeated.", "As the Fermi level rises through the gap, the defect's charge goes from 0 to −1. (0/−1) is shallow: no deeper state of its hole was found, and a hydrogen-like model with a calculated band mass of 0.17 free-electron masses binds it by under 0.01 eV. No positive state was found to be stable in the gap (though the crossing (+1/−1) lies only 0.47 eV inside the valence band).", "Counting from the valence-band top, the study from r²SCAN+rVV10's energies, in HSE06's gap of 0.60 eV on r²SCAN's structure, has (0/−1) shallow, under 0.01 eV from the valence-band top by a hydrogen-like model.", "At a charge of −1, it has 6 Te at 3.25 to 3.30 Å, where Sb had 6 Te at 2.96 to 3.20 Å.", "In HSE06 some of the charge is in a band at a charge of 0, so that state is left out.", "The defect's own relaxation in HSE06 gained 0.05 eV at +1 and 0.03 eV at −1.", "These further numbers aren't settled. A state at a charge of 0 isn't counted, since some of the charge is in a band. If it is counted, then by HSE06's own states, at +1, 0 and −1, (0/−1) lies 0.10 eV inside the valence band. The energy of so spread a hole depends on the cell. At its one k-point, the perfect crystal's highest filled level lies 0.21 eV below the valence-band top, and the hole gains up to 0.08 eV by exchange with itself.", "A shallow level's depth isn't the hybrid's own, since the model takes the mass and permittivity that the study in r²SCAN used."], "on DD-RSH-CAM": ["Our DFT code then relaxed the perfect cell and three of the defect's structures in DD-RSH-CAM, on the same lattice but without dispersion forces. The perfect cell's atoms moved by up to 0.02 Å, which gained 0.00 eV, and the defect's structures were given the same moves beforehand. The valence-band top and the gap of 0.47 eV are DD-RSH-CAM's by our DFT code for the crystal's own cell, whose atoms were relaxed likewise, but on a k-mesh and with its symmetry kept. That widened the gap by 0.01 eV. DD-RSH-CAM's share of exact exchange falls from 100% at short range to 3% at long range, which is the inverse of the crystal's electronic permittivity, and is half way between at 0.4 Å.", "At each structure's end our DFT code searched for a lower electronic state, with the net spin free. The atoms were held in that search, so it can miss a state that is lower only once they have moved. For the states that count it found none more than 0.03 eV lower.", "With r²SCAN+rVV10, VASP also relaxed the states that are stable or nearly so in a larger supercell, of 100 atoms whose images lie 15.1 Å apart, and corrected them likewise. That changed their energies by +0.08 eV at −1. In that cell they and the perfect crystal were last relaxed with four k-points in place of one, which by itself changed their energies by up to 0.03 eV. DD-RSH-CAM wasn't run in that cell, and its energies at those charges are given the same changes. Any other charge takes the change of the nearest one that was repeated.", "As the Fermi level rises through the gap, the defect's charge goes from 0 to −1. (0/−1) is shallow: no deeper state of its hole was found, and a hydrogen-like model with a calculated band mass of 0.17 free-electron masses binds it by under 0.01 eV. No positive state was found to be stable in the gap.", "Counting from the valence-band top, the study from r²SCAN+rVV10's energies, in HSE06's gap of 0.6 eV, has (0/−1) shallow, under 0.01 eV from the valence-band top by a hydrogen-like model.", "At a charge of −1, it has 6 Te at 3.24 to 3.30 Å, where Sb had 6 Te at 2.98 to 3.21 Å.", "In DD-RSH-CAM some of the charge is in a band at a charge of 0, so that state is left out.", "The defect's own relaxation in DD-RSH-CAM gained 0.02 eV at +1 and 0.01 eV at −1.", "These further numbers aren't settled. A state at a charge of 0 isn't counted, since some of the charge is in a band. If it is counted, then by DD-RSH-CAM's own states, at +1, 0 and −1, (0/−1) lies 0.14 eV inside the valence band. The energy of so spread a hole depends on the cell. At its one k-point, the perfect crystal's highest filled level lies 0.23 eV below the valence-band top, and the hole gains up to 0.06 eV by exchange with itself.", "A shallow level's depth isn't the hybrid's own, since the model takes the mass and permittivity that the study in r²SCAN used."]}, "run_times": ["HSE06 single point, with a search for lower states, in our DFT code (50 atoms): 13 s on one H100.", "HSE06 relaxation, with a search for lower states, in our DFT code, 4 runs (50 atoms): 161 to 1,004 s each on 8 vCPUs (AMD EPYC, Intel Xeon).", "HSE06 band edges of the host in our DFT code (10 atoms): 12 s on 16 vCPUs (AMD EPYC).", "HSE06 relaxation of the host's own cell in our DFT code (10 atoms): 47 s on 8 vCPUs (AMD EPYC).", "HSE06 band edges of the host in our DFT code (10 atoms): 24 s on 8 vCPUs (AMD EPYC).", "DD-RSH-CAM single point, with a search for lower states, in our DFT code (50 atoms): 219 s on 8 vCPUs (AMD EPYC).", "DD-RSH-CAM relaxation, with a search for lower states, in our DFT code, 4 runs (50 atoms): 155 to 650 s each on 8 vCPUs (AMD EPYC, Intel Xeon).", "DD-RSH-CAM band edges of the host in our DFT code (10 atoms): 14 s on 16 vCPUs (AMD EPYC).", "DD-RSH-CAM relaxation of the host's own cell in our DFT code (10 atoms): 58 s on 8 vCPUs (AMD EPYC).", "DD-RSH-CAM band edges of the host in our DFT code (10 atoms): 74 s on 8 vCPUs (Intel Xeon).", "HSE06 single point of a reference in our DFT code, 2 runs (1 to 2 atoms): 14 to 18 s each on 8 vCPUs (AMD EPYC, Intel Xeon).", "r²SCAN+rVV10 single point, with a search for lower states, in our DFT code, 2 runs (50 atoms): 41 to 138 s each on 8 vCPUs (AMD EPYC, Intel Xeon).", "r²SCAN+rVV10 single point of a reference in our DFT code, 2 runs (1 to 2 atoms): 5 to 6 s each on 8 vCPUs (Intel Xeon)."]}